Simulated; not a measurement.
{"formula": "Hf5In2C3", "space_group": "R-3m", "property": "optical response and colour of a metal", "method": {"name": "r²SCAN", "program": "dft", "known_error": "In our tests on 21 metals, its reflectance near 633 nm missed the measured one by 4 percentage points in the median, but by 19 to 28 in copper, TiN and AuAl₂, and in an earlier test by 38 in VN."}, "notes": ["The spectrum is that of independent particles, without local fields or spin–orbit coupling. The free electrons' damping isn't calculated, but taken as 0.1 eV. The transitions between bands are smeared by 0.1 eV, and their lifetimes, which would smooth peaks and dips, are left out.", "A reflectance is a flat surface's at normal incidence, and the colour is that of its mirror reflection in daylight. They and ε are means over polarisations. The film is free-standing and has that mean ε, and the sunlight is AM1.5G. The sphere is far smaller than the wavelength, and a value for a range is a mean over photon energy.", "The lowest plasmon is taken as the first energy at which ε₁ rises through zero with an ε₂ under 2, or under 5 if that zero is sharp. The strongest peak of energy loss can lie far higher. Over 8 eV ε₁ often grazes zero, so the plasmon can be many eV wide, and another zero could have counted. Its energy hasn't been tested against measurement."], "values": {"unscreened_plasma_energy_of_free_electrons_eV": 3.8, "least_unscreened_plasma_energy_over_polarisations_eV": 1.48, "polarisation_of_plasmon_and_onset": "across c", "lowest_plasmon_eV": 15.73, "interband_onset_eV": null, "reflectance_percent": {"450 nm": 46, "550 nm": 48, "633 nm": 49, "650 nm": 49}, "permittivity_at_633_nm": {"ε1": 5.5, "ε2": 19}, "interband_ε2": {"0.5 eV": 32, "0.75 eV": 26, "1 eV": 21, "1.25 eV": 18, "1.5 eV": 17, "2 eV": 18, "3 eV": 13, "5 eV": 8.6}, "colour_CIELAB": {"L*": 75, "a*": 0, "b*": 2, "C*": 2}, "sunlight_absorbed_by_an_opaque_piece_percent": 48, "daylight_through_a_10_nm_film_percent": 26, "width_of_hyperbolic_range_eV": 0.0, "absorption_of_a_small_sphere_in_water_um2_per_um3": {"400 to 700 nm": 15, "700 to 1350 nm": 6.2}, "mean_interband_ε2_from_800_to_2500_nm": 22}, "structure": {"cell": {"a": 3.314, "c": 52.266}, "sites": [["Hf", "3a", 0, 0, 0], ["Hf", "6c", 0, 0, 0.1901], ["Hf", "6c", 0, 0, 0.285], ["In", "6c", 0, 0, 0.096], ["C", "3b", 0, 0, 0.5], ["C", "6c", 0, 0, 0.3599]], "relaxed_in": "r²SCAN", "starting_structure": "a guess, made by putting other elements into another crystal's structure, and relaxing or resizing it with learned potentials"}, "ground_state": {"method": "r²SCAN", "program": "dft", "energy_above_hull_meV_per_atom": 0, "magnetic_order": "none"}, "notes_on_the_results": {"notes": ["The free electrons' plasma energy is 3.80 eV (4.5 across c and 1.5 along c). The plasmon is given for light polarised across c, where the crystal conducts best. That polarisation's ε₁ first rises through zero at 1.40 eV, but with an ε₂ of 18 that is too damped to count as a plasmon. The lowest zero that is sharp, or has little loss, is the plasmon at 15.73 eV.", "For light polarised across c, the ε₂ of the transitions between bands is already over 1 at 0.3 eV, the lowest energy that is looked at, so no onset is given. A clear window, in which it stays under 1 just above the plasmon, is looked for only where the plasmon lies under 5 eV.", "The absorption of a small sphere of it in water has no strong, clear peak between 0.5 and 5 eV, but rises to 55 μm² per μm³ by 5 eV. The sphere's plasmon needs ε₁ near −3.5 and a small ε₂.", "From 0.3 eV, the lowest energy that is looked at, to 1.40 eV, ε₁ is negative for one polarisation and positive for another, and that is the widest of several such stretches. But to count as hyperbolic it has to be larger in size than ε₂ in both, and no such range is 0.05 eV wide. Within that stretch it comes nearest at 0.65 eV, where ε is −29 + 37i across c and 15 + 20i along c."]}, "run_times": {"this_property": ["r²SCAN single point with independent-particle optics (10 atoms, 338 k-points, 169-point k-mesh for the optics, 161 bands, k·p interpolation between the k-points): 67 s on 4 vCPUs (AMD EPYC)."]}}